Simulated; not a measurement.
{"formula": "CaNiSi2", "space_group": "Cmcm", "property": "surface energy and work function", "of": {"face": "(0 1 0)", "terminations": ["half a plane of Ca, with Ni at 1.17 Å beneath it as cut", "half a plane of Ca, with Si at 1.12 Å beneath it as cut"]}, "method": {"name": "r²SCAN on a slab", "program": "dft", "known_error": "In our r²SCAN tests, work functions were 0.2 eV too low on average and up to 0.7 (37 faces of 16 crystals), and five elements' mean surface energies within 21% of measurement; compounds' are untested."}, "notes": ["The slab has no spin, so any moment that Ni would take up at the face is left out.", "The surface stress is rough: in our test on one face of a metal, it went from 0.8 to 1.9 N/m with the mesh and the thickness.", "The cut leaves half of one plane on each side, and a face that ends in a whole plane can have very different values.", "The cut breaks 31.4 Ca–Si (3.04 to 3.22 Å), 12.6 Ca–Ni (3.06 Å) and 6.3 Ni–Si (2.29 Å) bonds per nm², for the two new faces together.", "The slab's two sides differ, so its energy and stress are their means, and any pair of numbers is in the order of the terminations.", "The slab is bare and stoichiometric. A learned potential (PET-OMat) chose its cut and starting positions, from which r²SCAN relaxed it, with its middle held. A reconstruction may have been missed, and no other thickness was tried."], "values": {"mean_surface_energy_J_per_m2": 1.47, "work_function_eV": [2.25, 2.51], "mean_tensile_surface_stress_averaged_over_directions_N_per_m": 0.5, "outer_atoms_move_out_from_slab_middle_A": [{"Ca": -0.22}, {"Ca": -0.15}]}, "structure": {"cell": {"a": 4.083, "b": 16.766, "c": 3.896}, "sites": [["Ca", "4c", 0, 0.1078, 0.25], ["Ni", "4c", 0, 0.3224, 0.25], ["Si", "4c", 0, 0.4591, 0.25], ["Si", "4c", 0, 0.7507, 0.25]], "relaxed_in": "r²SCAN", "starting_structure": "a calculated one from the Materials Cloud three-dimensional crystals database, as copied in the data set Massive Atomic Diversity", "slab": {"atoms": 32, "thickness_A": 16.8, "surface_cell": {"a": 5.64, "b": 5.64, "gamma": 87.3}}}, "ground_state": {"method": "r²SCAN", "program": "dft", "energy_above_hull_meV_per_atom": 0, "magnetic_order": "none"}, "notes_on_the_results": {"notes": ["Another cut of this face gives 1.54 J/m², as the mean of its two sides."]}, "run_times": {"this_property": ["The learned potential PET-OMat, first guess at the structure, which DFT may not use (8 atoms): 15 s on 4 vCPUs (AMD EPYC).", "The learned potential PET-OMat, screening and relaxations of candidate slabs, 3 runs (at most 112 atoms): from 41 s (1 face) to 3.4 min (14 faces) on 16 vCPUs (AMD EPYC), summing to 4.8 min.", "r²SCAN relaxation in a fixed cell, 4 runs (cell with vacuum, 5 steps): from 19 s (16 atoms, 90 k-points) to 50 s (48 atoms, 30 k-points) on 16 vCPUs (AMD EPYC), summing to 2.2 min.", "r²SCAN single point, 8 runs: from 16 s (8 atoms, 1,792 k-points) to 59 s (48 atoms, 56 k-points, cell with vacuum) on 16 vCPUs (AMD EPYC), summing to 4.0 min.", "Together these used 3.0 vCPU-hours.", "These runs were for 4 cuts of its faces together."]}}